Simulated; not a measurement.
{"formula": "Sc2MnRh5B2", "space_group": "P4/mbm", "property": "surface energy and work function", "of": {"face": "(1 1 0)", "terminations": ["2 Mn, with ScRh2 at 0.98 Å beneath it as cut", "ScRh2, with B at 0.67 Å beneath it as cut"]}, "method": {"name": "r²SCAN on a slab", "program": "dft", "known_error": "In our r²SCAN tests on four faces of Fe and Ni, work functions were 0.25 to 1.0 eV too low, and Fe's mean surface energy matched measurement; other magnets' are untested."}, "notes": ["The slab was started in the crystal's magnetic order, and no other was tried at the face.", "The surface stress is rough: in our test on one face of a metal, it went from 0.8 to 1.9 N/m with the mesh and the thickness.", "The moments are sizes, for each element's outermost atoms, however deep those lie. Each is within a sphere whose radius is about 0.4 of its atom's shortest bond, so a change in that bond at the face changes the value by that alone.", "The cut breaks 19.9 Mn–Rh (2.63 Å), 19.9 Sc–Rh (2.84 Å), 10.0 Rh–Rh (3.03 Å) and 5.0 Sc–B (2.63 Å) bonds per nm², for the two new faces together.", "The slab's two sides differ, so its energy and stress are their means, and any pair of numbers is in the order of the terminations.", "The slab is bare and stoichiometric. A learned potential (PET-OMat) chose its cut and starting positions, from which r²SCAN relaxed it, with its middle held. A reconstruction may have been missed, and no other thickness was tried.", "The remaining notes are on the crystal's structure and ground state.", "r²SCAN can give a metal moments that are too large, or that the real one lacks, and can choose the wrong order."], "caution": "The crystal's structure or ground state is in some doubt; see the notes after the results.", "structure": {"cell": {"a": 9.33, "c": 3.046}, "sites": [["Sc", "4g", 0.1757, 0.6757, 0], ["Mn", "2a", 0, 0, 0], ["Rh", "2c", 0, 0.5, 0.5], ["Rh", "8j", 0.0707, 0.2189, 0.5], ["B", "4g", 0.3752, 0.8752, 0]], "relaxed_in": "r²SCAN", "starting_structure": "a measured one from the Crystallography Open Database", "slab": {"atoms": 40, "thickness_A": 13.2, "surface_cell": {"a": 3.05, "b": 13.19, "gamma": 90.0}}}, "values": {"mean_surface_energy_J_per_m2": 2.17, "work_function_eV": [3.61, 4.31], "mean_tensile_surface_stress_averaged_over_directions_N_per_m": 2.4, "outer_atoms_move_out_from_slab_middle_A": [{"Mn": 0.01}, {"Sc": -0.18, "Rh": -0.19}], "moment_within_spheres_of_topmost_atoms_μB": [{"Mn": 4.21}, {"Mn": 3.9}], "their_moment_within_spheres_in_the_crystal_μB": [{"Mn": 3.89}, {"Mn": 3.89}]}, "ground_state": {"method": "r²SCAN", "program": "dft", "energy_above_hull_meV_per_atom": 0, "magnetic_order": "ferromagnetic", "kind_of_order_is_decided_in_this_method": false}, "notes_on_the_results": {"notes": ["Another cut of this face gives 2.15 J/m².", "The remaining notes are on the crystal's structure and ground state.", "The magnetic order is undecided, since the lowest states are too close to rank with confidence."]}, "run_times": {"this_property": ["The learned potential PET-OMat, first guess at the structure, which DFT may not use (20 atoms): 10 s on 4 vCPUs (AMD EPYC).", "The learned potential PET-OMat, screening and relaxations of candidate slabs, 5 runs: from 31 s (at most 96 atoms, 1 face) to 1.7 min (at most 96 atoms, 7 faces) on 16 vCPUs, summing to 5.0 min.", "r²SCAN relaxation in a fixed cell, 6 runs (spin-polarised, cell with vacuum): from 98 s (40 atoms, 36 k-points, 4 steps) to 8.9 min (60 atoms, 24 k-points, 5 steps) on 16 vCPUs (AMD EPYC), summing to 26 min.", "r²SCAN single point, 9 runs (spin-polarised): from 45 s (20 atoms, 900 k-points) to 7.4 min (60 atoms, 54 k-points, cell with vacuum) on 16 vCPUs (AMD EPYC), summing to 29 min.", "Together these used 16 vCPU-hours.", "These runs were for 6 cuts of its faces together."]}}